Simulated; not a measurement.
{"stack": "amorphous Al₂O₃ on bixbyite In₂O₃(001)", "model": "The clean cell has 230 atoms and is 10.2 × 10.2 Å in the plane. It repeats 15 Å of bixbyite In₂O₃ and 12 Å of amorphous Al₂O₃, with no vacuum. The periodic stack has 15 Å of bixbyite In₂O₃(001), at its own lattice, and 12 Å of amorphous Al₂O₃, with two abrupt interfaces and no hydrogen. The glass was melted and quenched between the crystal's faces, with springs to keep the crystal whole, on the learned potential NEP89, and then annealed on the learned potential PET-MAD, while a restraint kept the layers from polarising along the normal. This one was chosen from 8 that r²SCAN relaxed, by their energies, gaps, built-in fields and odd coordinations. r²SCAN aged it by keeping whichever of 140 local disturbances lowered it, and relaxed its atoms and its period. It is one model of many possible local structures. The disorder of so small a cell leaves a built-in field of about 0.5 V/nm in the film, in HSE06, which shifts its levels with depth.", "method": "Plane-wave PAW DFT, with waves that fade out about a cutoff of 510 eV and end at 561, the one k-point (¼, ¼, ¼) and 0.01 eV of Gaussian smearing. The meta-GGA r²SCAN and the screened hybrid HSE06 each relaxed all the atoms, at a fixed lattice. A layer's band edges are calculated apart, in the same functional on a k-mesh, and lined up by the potential at its inner atoms. They are the bulk material's, and lack a thin layer's confinement, though a monolayer's are those of the lone sheet. A crystal's have r²SCAN's shift from spin–orbit coupling, which nothing else has, and a glass's lie in the tails of its bands. The edges of bixbyite In₂O₃ are its own crystal's, with the stack's lattice, over the whole zone and with r²SCAN's shift from spin–orbit coupling. The edges of amorphous Al₂O₃ are the mean highest filled and lowest empty levels of 6 bulk cells of about 110 atoms. They lie in its bands' tails, lack spin–orbit coupling, and in HSE06 scatter by 0.16 and 0.10 eV. Learned potentials quenched those cells, which were picked from more for a low energy and a wide gap, and DFT relaxed them.", "known_errors": "Against 36 measured valence offsets at insulators, HSE06 was 0.73 eV off on average (36% of their size), mostly too low. That missed our marks, but beat predicting no change between like cases. Against 21 measured barriers for electrons, counted from either edge of the channel, HSE06 was 0.62 eV off on average (19% of their size). That missed our marks, but beat predicting no change between like cases. Laboratories differ by over 1 eV on several of these pairs, and many samples have an interlayer that these stacks lack. So small an interface with a glass has a dipole of its own: over the unstrained models of SiO₂ on Si(001), HSE06's barrier for holes runs from 3.4 to 4.1 eV, a range of 18%. G₀W₀'s edges aren't shown to be better than the hybrids'. It has no vertex terms or vibrations, its gap of Si is 1.41 eV, or 26% over the 1.12 measured at room temperature, and a start from r²SCAN made seven crystals' gaps 6 to 15% narrower.", "band_offsets": [{"at": "interface 1, bixbyite In₂O₃(001) under amorphous Al₂O₃", "from": "bixbyite In₂O₃", "into": "amorphous Al₂O₃", "barrier for holes, eV": {"HSE06": 0.18, "HISS": 0.26, "TASK": 0.13, "r²SCAN": 0.05}, "barrier for electrons, eV": {"HSE06": 2.66, "HISS": 2.7, "TASK": 3.32, "r²SCAN": 2.65}}, {"at": "interface 2, bixbyite In₂O₃(001) over amorphous Al₂O₃", "from": "bixbyite In₂O₃", "into": "amorphous Al₂O₃", "barrier for holes, eV": {"HSE06": -0.47, "HISS": -0.4, "TASK": -0.54, "r²SCAN": -0.56}, "barrier for electrons, eV": {"HSE06": 3.3, "HISS": 3.36, "TASK": 3.98, "r²SCAN": 3.26}}], "layers": [{"material": "bixbyite In₂O₃", "heights_angstrom": [0.0, 15.0], "bulk_gap_eV": {"HSE06": 2.6, "HISS": 3.55, "TASK": 2.67, "r²SCAN": 1.67}, "the edges' shifts by G₀W₀ from HSE06, in the bulk crystal, eV": {"valence": -0.86, "conduction": -0.06}, "HSE06's slope of an electron's energy along z, eV/nm, by a fit that is drawn towards zero where the sites scatter": 0.11}, {"material": "amorphous Al₂O₃", "heights_angstrom": [15.0, 26.6], "bulk_gap_eV": {"HSE06": 5.44, "HISS": 6.51, "TASK": 6.12, "r²SCAN": 4.37}, "HSE06's slope of an electron's energy along z, eV/nm, by a fit that is drawn towards zero where the sites scatter": 0.42}], "this_cell's_own_gap_at_its_k_point_eV": {"HSE06": 3.32, "HISS": 4.23, "TASK": 3.22, "r²SCAN": 2.22}, "structure_in_HSE06": {"lattice_angstrom": [[10.157, 0.0, 0.0], [0.0, 10.157, 0.0], [0.0, 0.0, 26.571]], "symbols": ["In", "In", "In", "In", "In", "In", "In", "In", "In", "In", "In", "In", "In", "In", "In", "In", "In", "In", "In", "In", "In", "In", "In", "In", "In", "In", "In", "In", "In", "In", "In", "In", "In", "In", "In", "In", "In", "In", "In", "In", "In", "In", "In", "In", "In", "In", "In", "In", "O", "O", "O", "O", "O", "O", "O", "O", "O", "O", "O", "O", "O", "O", "O", "O", "O", "O", "O", "O", "O", "O", "O", "O", "O", "O", "O", "O", "O", "O", "O", "O", "O", "O", "O", "O", "O", "O", "O", "O", "O", "O", "O", "O", "O", "O", "O", "O", "O", "O", "O", "O", "O", "O", "O", "O", "O", "O", "O", "O", "O", "O", "O", "O", "O", "O", "O", "O", "O", "O", "O", "O", "Al", "Al", "Al", "Al", "Al", "Al", "Al", "Al", "Al", "Al", "Al", "Al", "Al", "Al", "Al", "Al", "Al", "Al", "Al", "Al", "Al", "Al", "Al", "Al", "Al", "Al", "Al", "Al", "Al", "Al", "Al", "Al", "Al", "Al", "Al", "Al", "Al", "Al", "Al", "Al", "Al", "Al", "Al", "Al", "O", "O", "O", "O", "O", "O", "O", "O", "O", "O", "O", "O", "O", "O", "O", "O", "O", "O", "O", "O", "O", "O", "O", "O", "O", "O", "O", "O", "O", "O", "O", "O", "O", "O", "O", "O", "O", "O", "O", "O", "O", "O", "O", "O", "O", "O", "O", "O", "O", "O", "O", "O", "O", "O", "O", "O", "O", "O", "O", "O", "O", "O", "O", "O", "O", "O"], "positions_angstrom": [[7.87, 2.69, 1.12], [5.29, 0.58, 1.25], [5.35, 5.44, 1.27], [7.61, 7.76, 1.15], [2.71, 2.79, 1.25], [0.08, 4.95, 1.09], [2.68, 7.78, 0.96], [0.21, 9.84, 1.08], [7.82, 0.13, 3.33], [2.65, 5.25, 3.32], [9.98, 2.68, 3.69], [5.52, 7.77, 3.67], [4.91, 2.68, 3.77], [0.48, 7.76, 3.65], [7.79, 5.23, 4.07], [2.66, 0.16, 4.0], [0.15, 0.5, 6.23], [7.78, 2.7, 6.23], [5.22, 4.9, 6.24], [7.75, 7.78, 6.21], [2.67, 7.78, 6.22], [2.68, 2.71, 6.23], [0.16, 5.59, 6.23], [5.23, 9.97, 6.21], [7.75, 0.17, 8.4], [2.68, 5.25, 8.44], [5.57, 2.71, 8.78], [9.95, 7.79, 8.76], [4.86, 7.8, 8.75], [0.5, 2.71, 8.77], [7.77, 5.25, 9.09], [2.68, 0.17, 9.11], [7.78, 2.72, 11.28], [5.19, 0.54, 11.32], [5.25, 5.61, 11.28], [7.72, 7.8, 11.27], [2.68, 2.69, 11.34], [0.14, 4.89, 11.3], [2.68, 7.83, 11.3], [0.12, 10.0, 11.3], [7.67, 0.13, 13.43], [2.73, 5.28, 13.38], [9.99, 2.73, 13.91], [5.52, 7.75, 13.92], [4.92, 2.73, 13.86], [0.39, 7.75, 13.79], [7.87, 5.31, 14.14], [2.56, 0.06, 14.28], [3.64, 9.21, 7.54], [6.8, 4.13, 7.56], [8.73, 6.37, 7.55], [1.71, 1.29, 7.59], [4.03, 3.67, 7.68], [1.33, 6.82, 7.64], [6.41, 8.76, 7.62], [9.12, 1.73, 7.64], [6.34, 1.37, 7.18], [1.27, 4.05, 7.21], [9.18, 9.12, 7.17], [4.09, 6.44, 7.2], [6.32, 6.44, 5.24], [1.25, 9.11, 5.21], [4.1, 1.34, 5.28], [9.2, 4.04, 5.26], [6.41, 6.83, 9.83], [1.33, 8.76, 9.89], [9.11, 3.67, 9.87], [4.02, 1.74, 9.93], [1.71, 4.13, 9.98], [3.63, 6.39, 9.96], [6.79, 1.29, 9.94], [8.72, 9.22, 9.93], [6.79, 9.19, 4.86], [1.73, 6.36, 4.88], [3.66, 4.14, 4.91], [8.74, 1.28, 4.87], [1.35, 1.7, 4.84], [6.44, 3.69, 4.83], [9.11, 6.81, 4.81], [4.0, 8.73, 4.76], [1.25, 1.37, 10.35], [9.19, 6.44, 10.33], [4.08, 9.16, 10.31], [6.37, 4.07, 10.3], [9.17, 1.38, 12.37], [4.13, 4.05, 12.16], [1.23, 6.43, 12.35], [6.29, 9.15, 12.22], [4.01, 6.8, 2.33], [6.49, 1.73, 2.63], [1.37, 3.64, 2.69], [9.07, 8.67, 2.48], [3.66, 1.35, 2.56], [8.74, 4.14, 2.49], [6.8, 6.35, 2.53], [1.71, 9.17, 2.42], [3.62, 1.31, 12.84], [8.75, 4.13, 12.63], [6.8, 6.37, 12.6], [1.68, 9.2, 12.66], [9.09, 8.78, 12.63], [4.03, 6.88, 12.68], [1.35, 3.66, 12.74], [6.42, 1.82, 12.63], [6.31, 9.1, 2.13], [9.31, 1.24, 2.11], [4.19, 4.05, 2.24], [1.19, 6.43, 2.14], [1.94, 4.49, 0.26], [5.01, 1.81, 19.38], [2.51, 9.36, 24.66], [9.58, 3.23, 26.57], [8.67, 1.12, 15.2], [1.06, 1.4, 15.07], [5.57, 9.89, 17.58], [7.46, 4.88, 17.39], [2.14, 6.28, 15.25], [6.71, 3.57, 15.09], [1.6, 3.86, 16.41], [0.64, 1.07, 17.52], [3.05, 4.92, 16.28], [7.93, 0.36, 25.38], [1.77, 7.71, 24.54], [2.94, 0.01, 23.21], [8.24, 9.83, 20.65], [9.46, 7.8, 25.4], [6.03, 4.74, 16.25], [1.67, 6.16, 21.64], [2.6, 8.71, 19.35], [7.25, 2.0, 15.79], [6.95, 4.24, 23.09], [9.97, 4.96, 23.39], [3.36, 6.21, 19.39], [6.51, 0.81, 18.72], [8.57, 6.78, 21.25], [0.76, 0.7, 19.26], [7.51, 5.84, 25.24], [4.17, 3.2, 18.56], [2.32, 4.87, 25.15], [8.0, 8.07, 15.94], [6.49, 2.57, 20.92], [0.47, 2.27, 25.58], [10.14, 0.17, 16.08], [5.73, 1.2, 23.48], [0.01, 0.09, 23.4], [3.93, 1.02, 20.78], [1.92, 2.08, 16.72], [5.95, 5.31, 20.6], [4.84, 6.36, 24.9], [3.69, 4.24, 21.41], [4.78, 0.13, 16.08], [5.26, 3.28, 25.58], [7.99, 3.47, 18.41], [3.23, 0.48, 25.76], [3.99, 7.72, 22.19], [1.67, 7.29, 16.66], [1.82, 2.86, 22.81], [1.1, 3.59, 19.34], [7.59, 6.32, 18.4], [0.05, 4.76, 16.71], [5.86, 8.29, 18.58], [6.95, 8.31, 23.34], [9.26, 2.26, 21.55], [9.86, 8.14, 18.35], [4.29, 6.26, 21.21], [3.74, 9.5, 21.78], [3.15, 6.82, 25.46], [6.17, 2.74, 24.18], [8.44, 4.7, 24.16], [6.94, 3.91, 19.72], [0.1, 6.5, 17.19], [4.17, 9.05, 14.98], [6.95, 1.17, 26.53], [8.8, 6.36, 26.54], [1.64, 3.16, 24.59], [7.3, 2.06, 17.56], [1.59, 1.18, 26.53], [2.45, 2.77, 18.46], [0.87, 5.88, 24.56], [2.85, 6.11, 17.64], [0.3, 2.19, 20.16], [7.76, 2.95, 22.11], [9.76, 3.93, 18.31], [9.74, 9.54, 19.6], [3.87, 9.49, 0.36], [5.23, 7.74, 23.48], [6.14, 5.4, 24.18], [4.63, 4.09, 17.12], [0.12, 8.59, 23.96], [5.8, 1.25, 15.21], [7.31, 5.68, 21.73], [6.03, 6.72, 26.3], [3.34, 1.15, 16.25], [3.82, 4.24, 14.81], [9.49, 1.07, 24.78], [1.88, 4.88, 20.24], [2.46, 0.26, 19.76], [5.45, 3.95, 21.79], [1.46, 8.49, 18.02], [9.18, 0.54, 22.01], [6.82, 9.41, 19.6], [8.62, 9.16, 26.32], [9.14, 9.06, 16.91], [2.49, 4.68, 22.68], [8.91, 6.99, 14.85], [1.1, 8.9, 15.43], [0.89, 8.09, 26.34], [5.53, 1.23, 21.74], [1.5, 0.98, 22.95], [4.29, 4.56, 19.66], [4.22, 2.01, 26.44], [4.11, 4.59, 25.29], [10.06, 6.12, 22.0], [4.12, 0.93, 24.13], [7.72, 1.44, 20.05], [6.11, 6.14, 15.24], [4.14, 7.99, 18.97], [6.91, 10.03, 23.98], [9.34, 4.16, 15.32], [6.44, 3.99, 0.18], [2.12, 7.32, 20.3], [3.1, 2.48, 21.51], [7.9, 8.37, 21.8], [7.07, 7.6, 17.36], [8.9, 6.95, 19.45], [7.96, 7.41, 24.44], [6.98, 8.96, 14.87], [2.41, 7.35, 22.87], [0.15, 3.39, 22.49], [6.21, 6.59, 19.4]]}, "run_times": ["r²SCAN relaxation (230 atoms): 73 s on 16 vCPUs (AMD EPYC).", "r²SCAN single point with a search for lower states in the DFT code (230 atoms): 100 s on 16 vCPUs (AMD EPYC).", "HSE06 relaxation (230 atoms): 186 s on 16 vCPUs (AMD EPYC).", "HSE06 single point with a search for lower states in the DFT code (230 atoms): 371 s on 32 vCPUs (AMD EPYC).", "HISS single point with a search for lower states in the DFT code (230 atoms): 462 s on 32 vCPUs (AMD EPYC).", "TASK single point with a search for lower states in the DFT code (230 atoms): 94 s on 16 vCPUs (AMD EPYC)."]}